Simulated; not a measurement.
{"formula": "Zr3NiPtAuZn3", "space_group": "P-6", "property": "electric field gradients and quadrupole couplings", "method": {"name": "r²SCAN", "program": "our DFT code", "known_error": "These runs use's own PAW data, which differ from the ground state's."}, "notes": ["The gradients are for atoms at rest. Vzz is the tensor's principal value of largest size. A coupling is the size of eQVzz/h, for the isotope's tabulated quadrupole moment Q (Stone, IAEA, INDC(NDS)-0833, 2021).", "Spin–orbit coupling is left out, which can move the gradients at and beside Pt and Au. In our tests it moved some heavy elements' by next to nothing, and Bi's in Bi₂Se₃ by over half.", "We haven't compared a gradient at Pt with measurement, so the known error doesn't cover it."], "caution": "Some of these results are doubtful; see the notes after them.", "structure": {"cell": {"a": 7.137, "c": 3.463}, "sites": [["Zr", "3j", 0.0688, 0.3233, 0], ["Ni", "1b", 0, 0, 0.5], ["Pt", "1d", "1/3", "2/3", 0.5], ["Au", "1e", "2/3", "1/3", 0], ["Zn", "3k", 0.3877, 0.3244, 0.5]], "relaxed_in": "r²SCAN", "starting_structure": "a calculated one from the Open Quantum Materials Database"}, "values": {"sites": {"Zr": {"Vzz_1e21_V_per_m2": 3.81, "asymmetry": 0.41, "isotope": "91Zr", "quadrupole_coupling_size_MHz": 16.2, "highest_NQR_line_MHz": 4.71}, "Ni": {"Vzz_1e21_V_per_m2": 6.04, "asymmetry": 0.0, "isotope": "61Ni", "quadrupole_coupling_size_MHz": 23.7, "highest_NQR_line_MHz": 11.8}, "Pt": {"Vzz_1e21_V_per_m2": 39.7, "asymmetry": 0.0}, "Au": {"Vzz_1e21_V_per_m2": 17.6, "asymmetry": 0.0, "Vzz_axis": "along c", "isotope": "197Au", "quadrupole_coupling_size_MHz": 232, "highest_NQR_line_MHz": 116}, "Zn": {"Vzz_1e21_V_per_m2": -2.56, "asymmetry": 0.97, "isotope": "67Zn", "quadrupole_coupling_size_MHz": 7.55, "highest_NQR_line_MHz": 2.01}}}, "ground_state": {"method": "r²SCAN", "program": "our DFT code", "energy_above_hull_meV_per_atom": 0, "magnetic_order": "none"}, "notes_on_the_results": {"notes": ["By Löwdin's projections in our DFT code, Au's d orbitals hold 9.65 electrons, and dxy + dx²−y² − (dxz + dyz)/2 − dz² is −0.06, with z along the axis of Vzz. These counts move charge from anions to cations, so they compare only between sites with like neighbours, and to about 0.03 electron. A positive imbalance makes Vzz more positive, but uneven p orbitals, which aren't counted, often outweigh it.", "The gradient at Pt is what is left of large parts that cancel.", "The gradient at Au is less sure than the known error says. Those of linear gold(I) were 11 to 38% too small, and those of square-planar gold(III) up to 1.9 mm/s off, most of all where the measured one is near zero.", "The gradient at Ni is less sure than the known error says. In our repeats of gradients over 0.3 × 10²¹ V/m² that passed our other checks, our DFT code's and VASP's sizes differed by over a quarter at 17 of 48 sites of Ni, against 4% of the sites of most other elements.", "At Zr, Ni, Pt and Zn, a coarser mesh of k-points may change the gradient by up to a quarter, or by 0.04 × 10²¹ V/m² where it is small.", "Where the asymmetry is near 1, Vzz's sign and axis say little."]}, "run_times": {"this_property": ["Our DFT code, r²SCAN single point with electric field gradients (9 atoms, 3,456 k-points): 4.0 min on 4 vCPUs (Intel Xeon).", "Our DFT code, r²SCAN single point with electric field gradients on a coarser k-mesh as a check (9 atoms, 1,458 k-points): 1.8 min on 4 vCPUs (Intel Xeon).", "Our DFT code, r²SCAN single point (9 atoms, 686 k-points): 45 s on 4 vCPUs (AMD EPYC).", "Together these used 26 vCPU-minutes."]}}